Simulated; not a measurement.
{"formula": "C2H7MnO8P", "space_group": "P2_1/c", "property": "band gap", "method": {"name": "HSE06, without phonons or spin–orbit coupling", "program": "dft", "known_error": "We have no test on such salts of divalent manganese, and in our tests on ten ionic halides without moments, to which it gave 4 to 6 eV, HSE06 was 1.1 to 2.6 eV narrower than the measured band gap."}, "notes": ["Excitations within a partly filled d shell can absorb light far below this gap.", "Coordinates of k are in the reciprocal axes of the conventional cell.", "The remaining notes are on the crystal's structure and ground state.", "r²SCAN+U+rVV10 can choose the wrong magnetic order, or give one to a crystal that really has none."], "caution": "The crystal's structure or ground state is in some doubt; see the notes after the results.", "structure": {"cell": {"a": 5.742, "b": 15.526, "c": 7.801, "beta": 108.91}, "sites": [["Mn", "4e", 0.237, 0.1347, 0.4855], ["H", "4e", 0.0256, 0.7256, 0.7605], ["H", "4e", 0.0472, 0.5714, 0.8225], ["H", "4e", 0.2199, 0.6301, 0.9748], ["H", "4e", 0.2195, 0.6936, 0.5007], ["H", "4e", 0.2742, 0.0708, 0.9955], ["H", "4e", 0.4596, 0.5213, 0.1512], ["H", "4e", 0.445, 0.5531, 0.7108], ["C", "4e", 0.1394, 0.5731, 0.3596], ["C", "4e", 0.2086, 0.6677, 0.3677], ["P", "4e", 0.4876, 0.1792, 0.1641], ["O", "4e", 0.0201, 0.0446, 0.2811], ["O", "4e", 0.0342, 0.7138, 0.2242], ["O", "4e", 0.0567, 0.6282, 0.8808], ["O", "4e", 0.258, 0.5284, 0.4933], ["O", "4e", 0.2869, 0.1363, 0.0005], ["O", "4e", 0.4351, 0.2264, 0.666], ["O", "4e", 0.4576, 0.0415, 0.6626], ["O", "4e", 0.4889, 0.6327, 0.1585]], "relaxed_in": "r²SCAN+U+rVV10 (U = 1.7 eV on Mn)", "starting_structure": "a measured one from the Crystallography Open Database"}, "values": {"band_gap_eV": 5.45, "gap_type": "indirect, but nearly direct", "valence_top_at": "Γ", "conduction_bottom_at": "zone-boundary point k = (0.5, 0.5, −0.5)", "least_direct_gap_eV": 5.47, "least_direct_gap_at": "zone-boundary point k = (0.5, 0.5, −0.5)", "sizes_of_the_largest_moments_within_atomic_spheres_μB": {"Mn": 4.2}}, "ground_state": {"method": "r²SCAN+U+rVV10", "program": "dft", "energy_above_hull_meV_per_atom": 94, "band_gap_eV": 4.25, "magnetic_order": "antiferromagnetic", "kind_of_order_is_decided_in_this_method": false}, "notes_on_the_results": {"notes": ["The remaining notes are on the crystal's structure and ground state.", "The magnetic order is undecided, since the lowest states are too close to rank with confidence."]}, "run_times": {"this_property": ["HSE06 single point with band energies (76 atoms, 10 k-points, bands at 6 k-points, spin-polarised): 65 s on 32 vCPUs (AMD EPYC)."]}}